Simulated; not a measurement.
{"formula": "Cs2YScTe4", "space_group": "P2/m", "property": "refractive index and optical absorption", "method": {"name": "r²SCAN+rVV10 by independent particles, moved to HSE06's gap, without excitons, local fields, phonons or spin–orbit coupling", "program": "dft", "known_error": "In our tests on 54 crystals with direct gaps over 1.2 eV, it missed the refractive index measured below the gap by 3% on average, while Abbe numbers were about a quarter too high, and absorption near the edge was often only half the measured."}, "notes": ["If p, d or f levels of Te form a band edge, spin–orbit coupling mixes them, which can brighten a weak or forbidden transition, though not one that parity forbids, and can shrink the spread between polarisations.", "The onsets share the error of HSE06's gap. In our tests on 150 semiconductors to which it gave 1 to 4 eV, HSE06 missed the measured gap by 0.3 eV on average, and was up to about 1 eV too narrow in ionic ones.", "The remaining notes are on the crystal's structure and ground state.", "The gap in r²SCAN+rVV10 is typically 20 to 30% too narrow, by our tests.", "With spin–orbit coupling a gap in r²SCAN+rVV10 is usually too narrow, so it needn't be nearer the real one than the gap without."], "caution": "Some of these results are doubtful; see the notes after them.", "values": {"refractive_index_at_long_wavelengths": 2.55, "electronic_permittivity": 6.49, "refractive_index_at_589_nm": 2.96, "refractive_index_at_589_nm_by_polarisation": {"perpendicular to the ab plane": 2.73, "along b": 3.06, "along a": 3.06}, "birefringence_at_long_wavelengths": 0.139, "birefringence_at_589_nm": 0.329, "abbe_number": null, "onset_of_direct_absorption_at_1_per_μm_eV": 2.38, "onset_above_band_gap_eV": 0.66, "onset_of_direct_absorption_at_10_per_μm_eV": 2.56, "direct_absorption_at_589_nm_per_μm": 0.32, "efficiency_of_an_ideal_solar_cell_0.5_μm_thick_by_direct_absorption_percent": 13.0}, "structure": {"cell": {"a": 7.647, "b": 4.41, "c": 9.184, "beta": 106.07}, "sites": [["Cs", "1a", 0, 0, 0], ["Cs", "1e", 0.5, 0.5, 0], ["Y", "1f", 0, 0.5, 0.5], ["Sc", "1g", 0.5, 0, 0.5], ["Te", "2m", 0.24, 0, 0.6891], ["Te", "2n", 0.2819, 0.5, 0.3158]], "relaxed_in": "r²SCAN+rVV10", "starting_structure": "a calculated one from the Alexandria database"}, "ground_state": {"method": "r²SCAN+rVV10", "program": "dft", "energy_above_hull_meV_per_atom": 9, "magnetic_order": "none"}, "notes_on_the_results": {"notes": ["Every transition is moved up by 0.45 eV, which makes the least direct gap 1.72 eV, as in HSE06. That is also its band gap, to within 0.02 eV.", "The transition across r²SCAN+rVV10's least direct gap, at Γ, is weak: its Kane energy 2|p|²/m is 0.03 eV, as a mean over polarisations. That is summed over the 2 transitions within about 0.03 eV of the lowest. The first transition at that point whose mean Kane energy is 1 eV or more lies 0.66 eV higher.", "Direct absorption that is under 1 per μm, but can still matter in a thick piece, begins at the least direct gap of 1.72 eV.", "Some polarisation reaches 1 per μm at 2.32 eV, and at 2.56 eV all of them do, a spread of 0.24 eV. The first polarisation lies along b and the last perpendicular to the ab plane, 90° apart.", "Up to 9 eV, the mean ε₂, smoothed by 0.1 eV, has peaks of 8.1 at 2.9 eV, 6.5 at 4.3 eV, 7.1 at 5.2 eV and 7.0 at 6.4 eV.", "Light of 589 nm lies above the direct gap, so the index there is the real part of a complex one, which we haven't tested and which can change fast with the wavelength. The mean index rises by 0.6846 from 656 to 486 nm, for an Abbe number of 2.9, which doesn't count, since the crystal absorbs at or near those wavelengths.", "Sunlight (AM1.5G) offers 22.1 mA/cm² above the band gap of 1.71 eV, of which a film 500 nm thick on a mirror, with no reflection at its front, absorbs 10.2. With only the radiative loss of a perfect absorber with that gap, a film's efficiency would be 13.0%.", "Spin–orbit coupling, which is left out, narrows the least direct gap by 0.31 eV, and may move the onsets by as much. The absorption at 589 nm could then be much stronger. A solar cell's efficiency could be far from this one."]}, "run_times": {"this_property": ["HSE06 single point with band energies (8 atoms, 48 k-points, bands at 3 k-points): 15 s on 16 vCPUs (AMD EPYC).", "r²SCAN+rVV10 single point with independent-particle optics (8 atoms, 60 k-points, 30-point k-mesh for the optics, 113 bands, k·p interpolation between the k-points): 66 s on 4 vCPUs (Intel Xeon).", "r²SCAN+rVV10 single point with independent-particle optics (8 atoms, 60 k-points, 1 k-point for the optics, 25 empty bands): 29 s on 4 vCPUs (Intel Xeon).", "Together these used 10 vCPU-minutes."]}}